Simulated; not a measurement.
{"formula": "Cu3AsS4", "space_group": "I-42m", "property": "point defect", "of": {"defect": "S vacancy"}, "method": {"name": "r²SCAN supercell at one k-point, searched from several starting structures in PBEsol, corrected for its size, and set against HSE06's band edges", "program": "VASP 6.6.1, with our DFT code for the band edges and the permittivity, and pydefect 0.10.1 for the correction", "known_error": "Seven anion vacancies' levels were 0.6 eV from measured ones on average; formation energies were 0.5 eV off for Schottky and Frenkel pairs, nearly all in halides, and a like calculation of neutral oxygen vacancies was 0.8 eV off; those tests had no host whose gap r²SCAN closes."}, "notes": ["The remaining notes are on the crystal's structure and ground state.", "r²SCAN puts Cu's and Ag's filled d levels too high, so such a compound's gap is typically 0.6 to 1.1 eV too narrow, and can close."], "caution": "Some of these results are doubtful; see the notes after them.", "values": {"host_band_gap_eV": 0.73, "stable_charges": [0], "further_charges_may_be_stable": true, "transition_levels": [], "formation_energy_with_fermi_level_at_valence_band_top_eV": {"0": 0.92}, "formation_energy_with_fermi_level_in_mid_gap_eV": 0.92, "growth_for_these_energies": {"favours_the_defect": "most", "chemical_potentials_from_elements_at_0_K_eV": {"S": 0.0}, "in_equilibrium_with": ["the phases into which the crystal would decompose, in its place", "solid Cu₉As₄S₁₂ (structure by analogy)", "solid CuS from our own calculations"]}}, "structure": {"cell": {"a": 5.259, "c": 10.481}, "sites": [["Cu", "2a", 0, 0, 0], ["Cu", "4d", 0, 0.5, 0.25], ["As", "2b", 0, 0, 0.5], ["S", "8i", 0.2531, 0.2531, 0.1258]], "relaxed_in": "r²SCAN", "starting_structure": "a calculated one from the Materials Cloud three-dimensional crystals database, as copied in the data set Massive Atomic Diversity"}, "ground_state": {"method": "r²SCAN", "program": "our DFT code", "energy_above_hull_meV_per_atom": 22, "magnetic_order": "none"}, "notes_on_the_results": {"notes": ["Charges from +2 to 0 were calculated, in a supercell of 48 atoms whose images lie 9.8 Å apart. There, at one mean-value k-point, away from Γ, VASP relaxed six defect structures with PBEsol, and then, with r²SCAN, the best at each charge that the defect held. A relaxation stops, often at its first step in the second functional, once it is predicted to gain under 4 meV more in the first or 8 meV in the second, and that gain is counted. One that runs out of steps may have up to 50 meV left. The size correction (after Kumagai and Oba) uses a static permittivity of 15.9 to 16.4 by axis, from our DFT code's perturbation theory with r²SCAN. That functional gives this crystal next to no gap, so the permittivity is a rough one, from a coarse k-mesh that avoids the points of high symmetry.", "Aligned by the mean electrostatic potential, HSE06's valence-band top lies 0.61 eV below r²SCAN's, and its conduction-band bottom 0.10 eV above r²SCAN's, whose gap is 0.01 eV with the supercell's settings. Since its bands meet or nearly do, r²SCAN's edges needn't be the same states as HSE06's, so whatever rests on them is rough. Unless it is said below, a deep level stays put while those edges move, so its depth changes by that edge's shift.", "The defect is neutral at every Fermi level, with no level in the gap.", "At a charge of 0, its nearest As (at first 2.26 Å away) moves about 0.25 Å inwards, and its 3 nearest Cu (at first 2.27 to 2.30 Å away) move about 0.6 Å outwards.", "These energies put the crystal 22 meV per atom above its competing phases of other formulas, which is within the functional's error, so it is taken as level with them, which narrows the chemical potentials' range or fixes them.", "No run was made at a negative charge, since the search stops where PBEsol shows no level of the defect's own for more electrons, so such a state isn't ruled out."]}, "run_times": {"this_property": ["Our DFT code, r²SCAN single point, 2 runs (8 atoms): 7 s (75 k-points) and 11 s (245 k-points) on 4 vCPUs (AMD EPYC).", "Our DFT code, r²SCAN single point with band energies, 3 runs (8 atoms, 147 k-points): from 12 s (bands at 4 k-points) to 22 s (bands at 90 k-points) on 4 vCPUs (AMD EPYC), summing to 47 s.", "Our DFT code, r²SCAN single point with band energies (8 atoms, 147 k-points, bands at 463 k-points): 17 s on 16 vCPUs (AMD EPYC).", "Our DFT code, HSE06 single point with band energies, 2 runs (8 atoms, 5×5×5 k-mesh): 54 s (bands at 3 k-points) and 58 s (bands at 4 k-points) on 16 vCPUs (AMD EPYC).", "Our DFT code, HSE06 single point (8 atoms, 5×5×5 k-mesh): 28 s on 16 vCPUs (AMD EPYC).", "Our DFT code, r²SCAN DFPT permittivity and Born charges with their ground state (8 atoms, 75 k-points): 3.4 min on 4 vCPUs (AMD EPYC).", "Our DFT code, r²SCAN DFPT Γ-point phonons with their ground state (8 atoms, 75 k-points): 24 min on 4 vCPUs (AMD EPYC).", "pydefect, finite-size charge corrections, 3 runs: 2 to 3 s each on 4 vCPUs (AMD EPYC), summing to 8 s.", "Its runs, timed or not, include those on the perfect crystal, and any on an element, but not those behind its hull of competing phases."]}}